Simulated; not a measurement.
{"formula": "CeAsO3", "space_group": "P2_1/c", "property": "orbital make-up of the electronic states", "method": {"name": "r²SCAN+U (U = 1 eV on Ce), with Löwdin's projections of the states", "program": "dft", "known_error": "We haven't tested it with a U on an f shell, and without a U another choice of orbitals often changes a share by 10 to 60% of itself, and typically moves a centre by 0.1 eV, or by 0.3 for an early metal's d and 0.7 for a metal's p."}, "notes": ["The DFT code projects the states on free atoms' orbitals, made orthogonal by Löwdin's method, and our own script averages over energy, so counts and shares are approximate.", "A shell's centre is the mean energy of the middle 80% of its filled states, over all its element's atoms, and its marks are the means around their 10% and 90% points. Its count includes its share of the bonds, so a formally empty shell has one too.", "What a shell has below the lowest energy that is counted, as in the 2s bands of N, O and F, is left out, so its count can be short.", "Energies are from the valence-band top, and states are counted down to −12 eV, or −17 for As 4s. A shell may have gaps between its marks, so its centre is a mean and needn't be a level. Weight in a distant band can pull a mark far out, and the centre too.", "The U lowers the filled states of the shell that it acts on and raises the empty ones, so these figures depend on its size.", "The shares of the highest filled and the lowest empty state are means over any states that are degenerate with them. Those within 0.3 eV can differ, since a flatter band nearby can outweigh that state.", "The rest of the states lies in shells that aren't named, such as most elements' outer s, or in no orbital, as between the atoms. Most metals' empty p shells aren't projected on, so their neighbours' counts and shares take in part of that weight.", "The d shell of Ce is wide enough to take in part of the neighbours' states, so its weight in the filled states can be too high.", "These states are calculated without spin–orbit coupling, which would split Ce 4f.", "The remaining notes are on the crystal's structure and ground state.", "In our tests on UO₂, CeO₂ and CeF₃, the gap in r²SCAN+U was about 1 to 3 eV too narrow (against the measured gaps in Chen and Kaltsoyannis, J. Phys. Chem. C 126, 11426, 2022; Lukens et al., Chemical Science, 2023; and Itoh et al., Journal of Luminescence, 2009).", "r²SCAN+U can choose the wrong magnetic order, or give one to a crystal that really has none."], "caution": "The crystal's structure or ground state is in some doubt; see the notes after the results.", "values": {"filled_shells": {"Ce 5d": {"electrons_per_atom": 1.1, "centre_eV": -4.84, "lower_mark_eV": -7.4, "upper_mark_eV": -2.7}, "Ce 4f": {"electrons_per_atom": 1.2, "centre_eV": -0.31, "lower_mark_eV": -3.2, "upper_mark_eV": 0.0}, "As 4s": {"electrons_per_atom": 1.2, "centre_eV": -8.71, "lower_mark_eV": -10.7, "upper_mark_eV": -2.0}, "As 4p": {"electrons_per_atom": 1.8, "centre_eV": -5.41, "lower_mark_eV": -7.0, "upper_mark_eV": -2.0}, "O 2p": {"electrons_per_atom": 4.9, "centre_eV": -4.37, "lower_mark_eV": -7.2, "upper_mark_eV": -2.6}}, "shares_within_0.3_eV_of_the_valence_band_top_percent": {"Ce 4f": 98, "O 2p": 2}, "shares_within_0.3_eV_of_the_conduction_band_bottom_percent": {"Ce 4f": 95, "Ce 5d": 2, "O 2p": 1, "As 4p": 1, "the rest": 1}, "shares_of_the_highest_filled_state_percent": {"Ce 4f": 97, "O 2p": 3}, "shares_of_the_lowest_empty_state_percent": {"Ce 4f": 96, "Ce 5d": 2, "As 4p": 1, "O 2p": 1, "the rest": 1}, "other_spins_edge_below_the_valence_band_top_eV": 1.49, "other_spins_edge_above_the_conduction_band_bottom_eV": 0.49, "top_and_bottom_have_opposite_spins": false}, "structure": {"cell": {"a": 9.097, "b": 7.835, "c": 8.286, "beta": 103.49}, "sites": [["Ce", "4e", 0.0123, 0.1881, 0.343], ["Ce", "4e", 0.4033, 0.1638, 0.7761], ["As", "4e", 0.205, 0.5173, 0.5485], ["As", "4e", 0.3122, 0.5896, 0.9379], ["O", "4e", 0.1115, 0.6076, 0.9114], ["O", "4e", 0.1321, 0.1726, 0.1173], ["O", "4e", 0.1557, 0.0322, 0.8321], ["O", "4e", 0.3125, 0.1364, 0.4577], ["O", "4e", 0.3805, 0.6339, 0.148], ["O", "4e", 0.395, 0.0383, 0.0887]], "relaxed_in": "r²SCAN+U (U = 1 eV on Ce)", "starting_structure": "a calculated one from the Materials Project"}, "ground_state": {"method": "r²SCAN+U", "program": "dft", "energy_above_hull_meV_per_atom": 6, "magnetic_order": "ferromagnetic", "kind_of_order_is_decided_in_this_method": false}, "notes_on_the_results": {"notes": ["The remaining notes are on the crystal's structure and ground state.", "Learned potentials relaxed some other structures of this formula and put them higher, and DFT didn't calculate them, so one may still be lower.", "The magnetic order is undecided, since the lowest states are too close to rank with confidence.", "The electrons with a U may settle in several states, and this is the lowest that a search found in this cell."]}, "run_times": {"this_property": ["r²SCAN+U single point with density of states (40 atoms, 36 k-points, 7×7×7 k-mesh for the density of states, spin-polarised): 4.8 min on 16 vCPUs (AMD EPYC)."]}}